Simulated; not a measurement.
{"formula": "Ba2PtIn", "space_group": "Amm2", "property": "orbital make-up of the electronic states", "method": {"name": "r²SCAN, with Löwdin's projections of the states", "program": "our DFT code", "known_error": "In our tests on 61 crystals, our DFT code and VASP agreed within 0.05 eV on a centre and 1 point on a share nine times in ten, but another choice of orbitals often changes a share by 10 to 60% of itself, and typically moves a centre by 0.1 eV, or by 0.3 for an early metal's d and 0.7 for a metal's p."}, "notes": ["Our DFT code projects the states on free atoms' orbitals, made orthogonal by Löwdin's method, and our own script averages over energy, so counts and shares are approximate.", "A shell's centre is the mean energy of the middle 80% of its filled states, over all its element's atoms, and its marks are the means around their 10% and 90% points. Its count includes its share of the bonds, so a formally empty shell has one too.", "Energies are from the Fermi level, and states are counted down to −12 eV, or −17 for Ba 5p, In 5s and In 5p. A shell may have gaps between its marks, so its centre is a mean and needn't be a level. Weight in a distant band can pull a mark far out, and the centre too.", "Densities of states are of both spins, and are converged to about 5%, except beside narrow peaks and in dips. Those at the Fermi level are averaged over about 0.1 eV, so beside a steep edge they take in its tail.", "The rest of the states lies in shells that aren't named, such as most elements' outer s, or in no orbital, as between the atoms. Most metals' empty p shells aren't projected on, so their neighbours' counts and shares take in part of that weight.", "The empty d shell of Ba is projected on for the shares, and not for the counts.", "The d shell of Ba is wide enough to take in part of the neighbours' states, so its weight at the Fermi level can be too high.", "These states are calculated without spin–orbit coupling, which would split Ba 5p, In 5p and Pt 5d."], "structure": {"cell": {"a": 4.568, "b": 5.207, "c": 11.865}, "sites": [["Ba", "2a", 0, 0, 0], ["Ba", "2b", 0.5, 0, 0.295], ["Pt", "2a", 0, 0, 0.7245], ["In", "2b", 0.5, 0, 0.6014]], "relaxed_in": "r²SCAN", "starting_structure": "a calculated one from the Alexandria database"}, "values": {"filled_shells": {"Ba 5p": {"electrons_per_atom": 6.0, "centre_eV": -14.15, "lower_mark_eV": -14.5, "upper_mark_eV": -13.9}, "Pt 5d": {"electrons_per_atom": 9.4, "centre_eV": -2.69, "lower_mark_eV": -3.2, "upper_mark_eV": -2.1}, "In 5s": {"electrons_per_atom": 1.6, "centre_eV": -5.37, "lower_mark_eV": -6.5, "upper_mark_eV": -1.8}, "In 5p": {"electrons_per_atom": 2.8, "centre_eV": -1.66, "lower_mark_eV": -5.6, "upper_mark_eV": -0.2}}, "states_at_the_fermi_level_per_eV_per_atom": 0.87, "mean_states_per_eV_per_atom_in_ranges_from_the_fermi_level": {"−1.5 to 0 eV": 0.5, "−0.3 to 0 eV": 0.82, "0 to 0.3 eV": 0.67, "0 to 1.5 eV": 0.98}, "shares_at_the_fermi_level_percent": {"Ba 5d": 45, "In 5p": 32, "Pt 5d": 7, "In 5s": 1, "the rest": 15}, "states_at_the_fermi_level_per_eV_per_atom_of_its_element": {"Ba 5d": 0.79, "Pt 5d": 0.25, "In 5s": 0.025, "In 5p": 1.12}}, "ground_state": {"method": "r²SCAN", "program": "our DFT code", "energy_above_hull_meV_per_atom": 90, "magnetic_order": "none"}, "notes_on_the_results": {"notes": ["Within 1.5 eV of the Fermi level the density of states, per eV and atom and averaged over about 0.1 eV, is highest (1.37) at +1.40 eV. Within 1.5 eV of the Fermi level it is lowest (0.061) at the lower end of that range."]}, "run_times": {"this_property": ["Our DFT code, r²SCAN single point with density of states, 2 runs (4 atoms, 8×8×8 k-mesh, 2,940-point k-mesh for the density of states): 20 to 38 s each on 16 vCPUs.", "Of these, the runs added for the analysis of the shells (methods run: r²SCAN) used 10 vCPU-minutes.", "Of these, the runs added for the analysis of the Fermi level (methods run: r²SCAN) used 5.3 vCPU-minutes.", "A calculation may also rest on runs that weren't added for it."]}}